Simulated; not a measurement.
{"formula": "Mg2GaSbN4", "space_group": "Pmn2_1", "property": "point defect", "of": {"defect": "Li on Mg's site"}, "method": {"name": "HSE06 supercell at one k-point, with the atoms held where r²SCAN left them after a search in PBEsol, and corrected for its size", "program": "VASP 6.6.1, with our DFT code for the band gap and the permittivities, and pydefect 0.10.1 for the correction", "known_error": "Only two deep acceptors' levels were checked, which were 0.06 and 0.13 eV deeper than measured; it binds localised holes less deeply than our study in r²SCAN, by up to 2 eV in the widest gaps."}, "notes": ["Charges from +3 to −1 were calculated, in a supercell of 64 atoms whose images lie 10.3 Å apart. There, at one mean-value k-point, away from Γ, VASP relaxed 16 defect structures with PBEsol, and then, with r²SCAN, the best at each charge that the defect held. A relaxation stops, often at its first step in the second functional, once it is predicted to gain under 4 meV more in the first or 8 meV in the second, and that gain is counted. One that runs out of steps may have up to 50 meV left. The size correction (after Kumagai and Oba) uses a static permittivity of 7.9 to 9.8 by axis.", "VASP then ran HSE06 on three of the defect's structures and on the perfect cell, with the atoms held. Those are the states that were stable in r²SCAN or might become so, and the hybrid hasn't tested any other charge. The valence-band top is the perfect cell's highest level, moved by r²SCAN's step from its k-point to the true top, and the gap of 2.6 eV is HSE06's by our DFT code. These values leave out spin–orbit coupling, which hardly changes the ground state's gap.", "This Li has no valence electron left to give once the defect's charge is −1, so at +1 the further holes are on the host's atoms. Only the nearest neighbours are listed, so longer bonds may be left out.", "The remaining notes are on the crystal's structure and ground state.", "The gap in r²SCAN is typically 20 to 30% too narrow, by our tests."], "caution": "Some of these results are doubtful; see the notes after them.", "values": {"host_band_gap_eV": 2.64, "stable_charges": [1, 0, -1], "further_charges_may_be_stable": true, "transition_levels": [{"charges": "+1/0", "above_valence_band_eV": 0.05, "below_conduction_band_eV": 2.59}, {"charges": "0/-1", "above_valence_band_eV": 0.85, "below_conduction_band_eV": 1.79}]}, "structure": {"cell": {"a": 6.55, "b": 5.872, "c": 5.34}, "sites": [["Mg", "4b", 0.2497, 0.1658, 0], ["Ga", "2a", 0, 0.3377, 0.4949], ["Sb", "2a", 0, 0.6579, 0.9945], ["N", "2a", 0, 0.3436, 0.1298], ["N", "2a", 0, 0.6499, 0.6212], ["N", "4b", 0.2482, 0.1757, 0.6063]], "relaxed_in": "r²SCAN", "starting_structure": "a calculated one from the Alexandria database"}, "ground_state": {"method": "r²SCAN", "program": "our DFT code", "energy_above_hull_meV_per_atom": 0, "magnetic_order": "none"}, "notes_on_the_results": {"notes": ["As the Fermi level rises through the gap, the defect's charge goes from +1 to 0, then −1. (+1/0) lies 0.05 eV above the valence-band top and 2.59 eV below the conduction-band bottom. (0/−1) lies 0.85 eV above the valence-band top and 1.79 eV below the conduction-band bottom.", "Counting from the valence-band top, the study from r²SCAN's energies, in the same gap, has (0/−1) at 0.99 eV. That study's energy at a charge of 0 isn't plain r²SCAN's, whose self-interaction tends to spread a carrier. The trapped hole's energy is taken from its orbital, as calculated in the same structure without that carrier.", "At a charge of −1, it has 4 N at 2.05 to 2.12 Å, where Mg had 4 N at 2.06 to 2.10 Å. At a charge of 0, with one unpaired electron and 59% of the atoms' spin on one N, it has 4 N at 2.02 to 2.29 Å, where Mg had 4 N at 2.06 to 2.10 Å. At a charge of +1, it has 4 N at 1.97 to 2.00 Å, where Mg had 4 N at 2.06 to 2.10 Å, and lies 0.4 Å off the site, and 2 N atoms have moved 0.9 Å off their sites, and two N have formed a bond of 1.53 Å.", "With self-interaction taken out, the study in r²SCAN traps a hole 0.99 eV from the valence-band top, at a charge of 0. Methods can differ by half an eV or more on such a carrier, even on one structure.", "No starting structure put a second hole into the first one's distortion, so a state with two may lie lower than any here, which would deepen its level or add one.", "The level (+1/0) lies so near the valence-band top that the charge +1 may not be stable. In the study in r²SCAN, the last hole at a charge of +1 is bound hardly more deeply, if at all, than one that traps itself in the perfect crystal, which gains perhaps 0.15 eV with its self-interaction avoided. So it may belong or pass to the host, and that charge may not be stable. HSE06 often makes so wide a gap too narrow, by a few tenths of an eV or, in the widest, by over 2 eV, so levels may lie further from one edge or both than is given, and one just inside the true gap may be missed."]}, "run_times": {"this_property": ["Our DFT code, r²SCAN single point (16 atoms, 48 k-points): 5 s on 4 vCPUs (AMD EPYC 9R45).", "Our DFT code, HSE06 single point with band energies (16 atoms, 54 k-points, bands at 2 k-points): 60 s on 16 vCPUs (AMD EPYC).", "Our DFT code, r²SCAN single point with band energies (16 atoms, 108 k-points, bands at 4 k-points): 16 s on 4 vCPUs (AMD EPYC).", "Our DFT code, r²SCAN DFPT Γ-point phonons, permittivity and Born charges with their ground state (16 atoms, 72 k-points, 336-point k-mesh for the density and further k-points of its own for the field's response): 1.8 min on 16 vCPUs (AMD EPYC).", "pydefect, finite-size charge corrections, 25 runs: 2 to 3 s each on 4 vCPUs (Intel Xeon), summing to 51 s.", "Its runs, timed or not, include those on the perfect crystal, and the semilocal search for the defect's structures."]}}